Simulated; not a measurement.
{"formula": "HfN", "space_group": "Fm-3m", "property": "sound speeds, the Debye temperature, and rough estimates of the thermal conductivity", "method": {"name": "Christoffel's equation for sound, starting from the crystal as relaxed in revPBE+D3", "program": "dft", "run_in": "revPBE+D3", "by_quantity": ["Debye temperature, longitudinal speed of sound, transverse speed of sound: revPBE+D3, from the elastic constants"], "in_general": "The elastic constants, from strained cells in the ground state's own method, give the speeds and the Debye temperature. Cahill's model gives the conductivity of a glass, and Slack's formula a rough one for the crystal, with no scattering calculated and the anharmonicity guessed from Poisson's ratio. In our test on 51 measured crystals, with r²SCAN's elastic constants, Slack's was typically off by a factor of 2.6, either way. The ground state's own program gives the stresses. Our own scripts fit the elastic constants to them, and apply the published formulas."}, "structure": {"cell": {"a": 4.508}, "sites": [["Hf", "4a", 0, 0, 0], ["N", "4b", 0.5, 0.5, 0.5]], "relaxed_in": "revPBE+D3", "starting_structure": "a measured one from the Crystallography Open Database"}, "values": {"longitudinal_sound_speed_of_a_polycrystal_in_km/s": 5.97, "shear_sound_speed_of_a_polycrystal_in_km/s": 3.43, "Debye_mean_of_the_sound_speeds_in_km/s": 3.75, "highest_sound_speed_in_any_direction_in_km/s": 6.72, "lowest_sound_speed_in_any_direction_in_km/s": 2.91, "acoustic_impedance_of_a_polycrystal_in_MRayl": 83.3, "Debye_temperature_from_the_elastic_constants_in_K": 495, "least_lattice_thermal_conductivity_at_300_K_by_Cahill's_model_in_W/(m_K)": 1.19, "lattice_thermal_conductivity_at_300_K_by_Slack's_formula_in_W/(m_K)": null}, "notes_on_the_results": {"notes": ["Sound, from the elastic constants by the DFT code's revPBE+D3: in a polycrystal 5.97 km/s lengthwise and 3.43 in shear, from a bulk modulus of 279 GPa, a shear modulus of 164 GPa and a density of 13.95 g/cm³. Its acoustic impedance is 83.3 MRayl.", "The three waves' speeds in km/s are 6.72, 2.91 and 2.91 along a. Over all directions they range from 2.91 to 6.72.", "Debye temperature: 495 K, from a mean speed of 3.75 km/s, which is over the single crystal's directions and weights the slowest waves most.", "Cahill's model gives 1.19 W/(m K) at 300 K for the conductivity that its lattice would have as a glass, which is roughly the least that it could have.", "In revPBE+D3 it is a metal, whose electrons carry and scatter heat, so Slack's estimate is left out."]}, "run_times": {"this_calculation": ["revPBE+D3 relaxation in a fixed cell for the elastic constants, 2 runs (2 atoms, 26×26×26 k-mesh, 1 step): 5 to 12 s each on 16 vCPUs (Intel Xeon)."]}}